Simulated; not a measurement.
{"formula": "HgCN2", "space_group": "P2_1/c", "property": "refractive index and optical absorption", "method": {"name": "r²SCAN+rVV10 by independent particles, moved to HSE06's gap, without excitons, local fields, phonons or spin–orbit coupling", "program": "dft", "known_error": "In our tests on 54 crystals with direct gaps over 1.2 eV, it missed the refractive index measured below the gap by 3% on average, while Abbe numbers were about a quarter too high, and absorption near the edge was often only half the measured."}, "notes": ["Local fields would lower the index and the absorption most for light polarised perpendicular to its chains. If p, d or f levels of Hg form a band edge, spin–orbit coupling mixes them, which can brighten a weak or forbidden transition, though not one that parity forbids, and can shrink the spread between polarisations.", "The onsets share the error of HSE06's gap. In our tests on 150 semiconductors to which it gave 1 to 4 eV, HSE06 missed the measured gap by 0.3 eV on average, and was up to about 1 eV too narrow in ionic ones.", "Coordinates of k are in the reciprocal axes of the conventional cell.", "The remaining notes are on the crystal's structure and ground state.", "The gap in r²SCAN+rVV10 is typically 20 to 30% too narrow, by our tests."], "caution": "The crystal's structure or ground state is in some doubt; see the notes after the results.", "values": {"refractive_index_at_long_wavelengths": 2.11, "electronic_permittivity": 4.46, "refractive_index_at_589_nm": 2.19, "refractive_index_at_589_nm_by_polarisation": {"at 9° from c": 1.82, "along b": 2.06, "nearly perpendicular to the bc plane": 2.6}, "birefringence_at_long_wavelengths": 0.697, "birefringence_at_589_nm": 0.782, "abbe_number": 20, "onset_of_direct_absorption_at_1_per_μm_eV": 3.65, "onset_above_band_gap_eV": 0.43, "onset_of_direct_absorption_at_10_per_μm_eV": 4.4, "direct_absorption_at_589_nm_per_μm": 0, "efficiency_of_an_ideal_solar_cell_0.5_μm_thick_by_direct_absorption_percent": 0.8}, "structure": {"cell": {"a": 5.488, "b": 6.997, "c": 6.724, "beta": 111.48}, "sites": [["Hg", "4e", 0.0075, 0.1138, 0.2557], ["C", "4e", 0.434, 0.6386, 0.7753], ["N", "4e", 0.1835, 0.6385, 0.7086], ["N", "4e", 0.3344, 0.1365, 0.6702]], "relaxed_in": "r²SCAN+rVV10", "starting_structure": "a calculated one from the Materials Project"}, "ground_state": {"method": "r²SCAN+rVV10", "program": "dft", "energy_above_hull_meV_per_atom": 439, "magnetic_order": "none"}, "notes_on_the_results": {"notes": ["Every transition is moved up by 1.04 eV, which makes the least direct gap 3.42 eV, as in HSE06. The band gap in HSE06 is 3.22 eV, and without phonons nothing is absorbed between the two.", "The transition across r²SCAN+rVV10's least direct gap, at a point near k = (0.07, 0, −0.06), is forbidden or nearly so: its Kane energy 2|p|²/m is under 0.01 eV. The first transition at that point whose mean Kane energy is 1 eV or more lies 2.38 eV higher.", "Some polarisation reaches 1 per μm at 3.56 eV, and at 3.94 eV all of them do, a spread of 0.38 eV.", "Up to 10 eV, the mean ε₂, smoothed, has peaks of 4.9 at 5.8 eV and 5.4 at 8.3 eV.", "The remaining notes are on the crystal's structure and ground state.", "Another structure of this formula, one from the Materials Project in space group Pbca, lies 29 meV per atom below the crystal."]}, "run_times": {"this_property": ["HSE06 single point with band energies (16 atoms, 40 k-points, bands at 3 k-points): 43 s on 16 vCPUs (AMD EPYC).", "r²SCAN+rVV10 single point with independent-particle optics, 2 runs (16 atoms, 72 k-points): 16 s (1 k-point for the optics, 24 empty bands) and 4.7 min (51 empty bands) on 4 vCPUs (AMD EPYC).", "Together these used 31 vCPU-minutes."]}}